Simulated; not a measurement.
{"formula": "WMo3B4", "space_group": "Amm2", "property": "orbital make-up of the electronic states", "method": {"name": "r²SCAN, with Löwdin's projections of the states", "program": "our DFT code", "known_error": "In our tests on 61 crystals, our DFT code and VASP agreed within 0.05 eV on a centre and 1 point on a share nine times in ten, but another choice of orbitals often changes a share by 10 to 60% of itself, and typically moves a centre by 0.1 eV, or by 0.3 for an early metal's d and 0.7 for a metal's p."}, "notes": ["Our DFT code projects the states on free atoms' orbitals, made orthogonal by Löwdin's method, and our own script averages over energy, so counts and shares are approximate.", "A shell's centre is the mean energy of the middle 80% of its filled states, over all its element's atoms, and its marks are the means around their 10% and 90% points. Its count includes its share of the bonds, so a formally empty shell has one too.", "Energies are from the Fermi level, and states are counted down to −17 eV. A shell may have gaps between its marks, so its centre is a mean and needn't be a level. Weight in a distant band can pull a mark far out, and the centre too.", "Densities of states are of both spins, and are converged to about 5%, except beside narrow peaks and in dips. Those at the Fermi level are averaged over about 0.1 eV, so beside a steep edge they take in its tail.", "The rest of the states lies in shells that aren't named, such as most elements' outer s, or in no orbital, as between the atoms. Most metals' empty p shells aren't projected on, so their neighbours' counts and shares take in part of that weight.", "These states are calculated without spin–orbit coupling, which would split W 5d."], "values": {"filled_shells": {"W 5d": {"electrons_per_atom": 4.9, "centre_eV": -4.14, "lower_mark_eV": -8.2, "upper_mark_eV": -0.9}, "Mo 4d": {"electrons_per_atom": 5.2, "centre_eV": -3.85, "lower_mark_eV": -7.8, "upper_mark_eV": -0.8}, "B 2p": {"electrons_per_atom": 2.5, "centre_eV": -5.65, "lower_mark_eV": -9.8, "upper_mark_eV": -2.9}}, "states_at_the_fermi_level_per_eV_per_atom": 0.42, "mean_states_per_eV_per_atom_in_ranges_from_the_fermi_level": {"−1.5 to 0 eV": 0.33, "−0.3 to 0 eV": 0.4, "0 to 0.3 eV": 0.41, "0 to 1.5 eV": 0.48}, "shares_at_the_fermi_level_percent": {"Mo 4d": 68, "W 5d": 18, "B 2p": 11, "the rest": 3}, "states_at_the_fermi_level_per_eV_per_atom_of_its_element": {"W 5d": 0.61, "Mo 4d": 0.76, "B 2p": 0.089}}, "structure": {"cell": {"a": 6.174, "b": 3.15, "c": 8.483}, "sites": [["W", "2a", 0, 0, 0], ["Mo", "2b", 0.5, 0, 0.0002], ["Mo", "4c", 0.2498, 0, 0.7113], ["B", "2a", 0, 0, 0.2952], ["B", "2b", 0.5, 0, 0.2966], ["B", "4c", 0.2498, 0, 0.4163]], "relaxed_in": "r²SCAN", "starting_structure": "a calculated one, made by putting other elements into a structure from the Materials Project or the Crystallography Open Database and relaxing it with the learned potential PET-OMat"}, "ground_state": {"method": "r²SCAN", "program": "our DFT code", "energy_above_hull_meV_per_atom": 12, "magnetic_order": "none"}, "notes_on_the_results": {"notes": ["Within 1.5 eV of the Fermi level the density of states, per eV and atom and averaged over about 0.1 eV, is highest (0.71) at the upper end of that range. Within 1.5 eV of the Fermi level it is lowest (0.23) at the lower end of that range.", "The remaining notes are on the crystal's structure and ground state.", "The crystal lies 12 meV per atom above another structure of this formula, one from OQMD in space group Imm2."]}, "run_times": {"this_property": ["Our DFT code, r²SCAN single point with density of states (8 atoms, 864 k-points, 5,324-point k-mesh for the density of states): 33 s on 16 vCPUs (AMD EPYC)."]}}